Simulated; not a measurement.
{"fragment": "CHCCHC", "formula": "C4H2", "face": "Ru(10-15)", "about": "Part of a network of reactions for the thermal atomic layer deposition of Ru on itself. The slab was cut from the crystal at rev-vdW-DF2's lattice (a = 2.711, c = 4.276 Å), and is 7.2 Å thick, with its lowest 50% of atoms held. It has narrow (0001) terraces, between steps of both close-packed sorts. In rev-vdW-DF2's tests of this slab with Cl, CO and an adatom, a finer k-mesh than the energies' moved an energy of adsorption by up to 0.01 eV (0.6%), a wider cell (where the site was the same) by 0.01 eV (0.6%), and more held layers by 0.13 eV (7.0%), where the percentages are of those energies' mean size.", "method": "Plane-wave PAW DFT. rev-vdW-DF2 made the structures and vibrations, from starts that learned potentials proposed, and r²SCAN+rVV10, optB88-vdW and RPBE are single points on those structures. optB88-vdW is close kin to rev-vdW-DF2, so their agreement shows little, and RPBE has no dispersion, so it binds large fragments too weakly. A star marks what is adsorbed. Each fragment is alone in its cell on a clean face, where a film that grows is crowded and rough. Energies are electronic, with no zero-point energy unless they say so. The slab is Ru80, with its lowest 40 atoms held, in a cell of 1.35 nm² by 22.5 Å, with a dipole correction. Its k-mesh is 2×2 shifted for structures and 3×3 for energies, which are extrapolated from a Gaussian smearing of 0.2 eV. Each energy had a search for lower electronic states. rev-vdW-DF2's also tested for a magnet, and the other methods have spin only where it found one. Free molecules and solids were relaxed in rev-vdW-DF2 too, in cells and meshes of their own, and each method has one cutoff for them and the slab. Atoms count as bonded within 1.22 times the sum of their covalent radii plus 0.1 Å, and hollows of different stacking aren't told apart. Wavenumbers are with the slab held still, so by the reduced mass the stretch of a bond to one of its atoms is too low, by up to about half where that atom is much the lighter.", "search": "The learned potential PET-MAD relaxed 112 starts, which were made by docking it at random sites. It then tried 64 changes to the lowest. Another learned potential relaxed 144 more starts. DFT relaxed 5 of the proposed structures.", "known_errors": ["Against 9 binding energies of H, O and small molecules on Ru, Rh and Ir, derived from measurements, the mean absolute error was 0.33 eV (29% of the mean size) in rev-vdW-DF2, 0.49 (43%) in r²SCAN+rVV10, 0.33 (29%) in optB88-vdW and 0.29 (25%) in RPBE. In rev-vdW-DF2, all of them were too strong. RPBE's error is mostly that of NH₃ and two alkanes, which it binds too weakly or not at all. In rev-vdW-DF2, 7 differences between them of over 0.2 eV (0.61 on average) were 25% off, and 100% had the right sign. So rev-vdW-DF2 missed our pass mark (0.2 eV and 25%, with differences under 50% off and 85% right in sign). Trends between faces are barely tested. No measured case had a halogen, a precursor or a large ligand, or was on Mo or a compound.", "A random 75 early fragments were searched again, about three times as hard and from another seed. In rev-vdW-DF2 that found a state over 0.1 eV lower (3% of a mean formation energy) in 6 of them, by at most 0.8 eV. The larger ones among them had had about 50 to 65 starts on PET-MAD, where later ones have 112."], "formation_energy_eV": {"reaction": "4 CH4(g) → CHCCHC* + 7 H2(g)", "rev-vdW-DF2": 3.61, "r²SCAN+rVV10": 4.01, "optB88-vdW": 3.79, "RPBE": 5.11, "range": "1.50 eV, 36% of their mean size (0.40 eV without RPBE)", "signs": "agree"}, "in_rev-vdW-DF2": {"bonded": "C to 3 Ru; C to 1 Ru; C to 2 Ru (×2)", "bonds_to_the_slab_Å": {"C1–Ru(s)": [2.0, 2.01, 2.12], "C2–Ru(s)": [2.23], "C4–Ru(s)": [2.09, 2.42], "C5–Ru(s)": [2.07, 2.15]}, "own_bonds_Å": {"C1–C2": 1.43, "C2–H3": 1.1, "C2–C4": 1.45, "C4–C5": 1.43, "C5–H6": 1.11}, "bader_charge_e": -1.09, "bader_charges_e": {"C1": -0.49, "C2": -0.09, "H3": 0.05, "C4": -0.25, "C5": -0.36, "H6": 0.04}, "work_function_eV": {"clean": 4.87, "with_it": 4.71}, "d_band_centre_of_the_bonded_atoms_when_clean_eV": -1.44, "largest_move_of_a_slab_atom_Å": 0.13, "wavenumbers_cm-1": "220 263 289 380 402 421 488 532 620 693 816 985 1066 1130 1214 1275 2896 2990", "poses_and_their_eV_above_it_on_the_structures_mesh": [["C to 3 Ru; C to 1 Ru; C to 2 Ru (×2)", 0.0], ["C to 4 Ru; C to 1 Ru; C to 2 Ru (×2)", 0.08], ["C to 3 Ru; C to 1 Ru; C to 2 Ru (×2)", 0.17], ["C to 3 Ru (×3); C to 1 Ru", 0.34], ["C to 3 Ru; C to 1 Ru; C to 2 Ru (×2)", 0.4]], "structure_Å": "C1 0.00 0.00 0.71; C2 1.15 -0.69 1.23; H3 1.10 -1.27 2.16; C4 2.38 -0.66 0.47; C5 3.64 -1.12 0.95; H6 3.73 -1.30 2.04; Ru(s) 0.16 1.39 -0.72; Ru(s) 0.45 -1.48 -0.73; Ru(s) -1.86 -0.28 0.03; Ru(s) 2.46 0.20 -1.43; Ru(s) 4.75 0.40 -0.09; Ru(s) 5.02 -2.23 -0.12"}, "run_times": ["a search for a fragment's poses with the learned potential PET-MAD (86 atoms): 573 s on 16 vCPUs (AMD EPYC).", "relaxations with a learned potential, and not DFT (86 atoms): 30 s on one shared H100.", "rev-vdW-DF2 relaxation of a slab, 6 runs (80 to 86 atoms): 45 to 377 s each on 16 vCPUs (AMD EPYC, Intel Xeon).", "rev-vdW-DF2 single point on a slab, with a search for lower electronic states, 4 runs (80 to 86 atoms): 29 to 1,430 s each on 16 vCPUs (AMD EPYC, Intel Xeon).", "r²SCAN+rVV10 single point on a slab, with a search for lower electronic states, 2 runs (80 to 86 atoms): 156 to 328 s each on 16 vCPUs (AMD EPYC).", "optB88-vdW single point on a slab, with a search for lower electronic states, 2 runs (80 to 86 atoms): 54 to 91 s each on 16 vCPUs (AMD EPYC, Intel Xeon).", "RPBE single point on a slab, with a search for lower electronic states, 2 runs (80 to 86 atoms): 37 to 43 s each on 16 vCPUs (AMD EPYC).", "rev-vdW-DF2 force constants of an adsorbate by finite differences in the DFT code (86 atoms): 1,764 s on 16 vCPUs (Intel Xeon)."]}